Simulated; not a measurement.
{"formula": "La6SbTe3S2", "space_group": "C2/m", "property": "plasma frequency and Fermi velocity", "method": {"name": "r²SCAN+rVV10", "program": "The DFT code and BoltzTraP2 26.3.1", "known_error": "In our tests on 28 metals, its plasma frequencies missed the measured ones by 13% in the median and were mostly too high, most of all in the magnets Fe and FeSn, at 1.7 and 2.6 times the measured."}, "notes": ["BoltzTraP2 interpolated the bands from 1241 irreducible k-points. The sums over the Fermi surface are at 300 K, without spin–orbit coupling. The plasma frequency is Drude's, unscreened. All electrons are taken to have one mean free path λ, which isn't calculated. Correlations that make electrons heavier are left out."], "values": {"plasma_frequency_eV": 2.87, "rms_fermi_velocity_1e5_m_per_s": 4.44, "resistivity_times_mean_free_path_1e-16_ohm_m2": 28.0, "lowest_plasma_frequency_eV": 2.14, "highest_plasma_frequency_eV": 3.21, "resistivity_times_mean_free_path_along_best_axis_1e-16_ohm_m2": 23.3, "resistivity_times_mean_free_path_along_worst_axis_1e-16_ohm_m2": 44.4}, "structure": {"cell": {"a": 7.627, "b": 13.201, "c": 7.815, "beta": 109}, "sites": [["La", "4i", 0.2768, 0, 0.7818], ["La", "8j", 0.2487, 0.1747, 0.2227], ["Sb", "2a", 0, 0, 0], ["Te", "2d", 0, 0.5, 0.5], ["Te", "4h", 0, 0.1606, 0.5], ["S", "4g", 0, 0.3322, 0]], "relaxed_in": "r²SCAN+rVV10", "starting_structure": "a calculated one from the Alexandria database"}, "ground_state": {"method": "r²SCAN+rVV10", "program": "dft", "energy_above_hull_meV_per_atom": 33, "magnetic_order": "none"}, "notes_on_the_results": {"notes": ["The plasma frequency is 3.21 eV at 3° from a, 3.12 along b and 2.14 at 3° from the normal to the ab plane, with a root mean square of 2.87. On their own k-mesh, these sums have 0.49 states per eV and atom at the Fermi level.", "The resistivity times λ is 23.3 × 10⁻¹⁶ Ω m² at 4° from a, 24.1 along b and 44.4 at 4° from the normal to the ab plane, with a harmonic mean of 28.0."]}, "run_times": {"this_property": ["r²SCAN+rVV10 single point with band energies, 7 runs (12 atoms, 5×5×5 k-mesh): from 17 s (bands at 68 k-points) to 88 s (bands at 1,241 k-points) on 16 vCPUs, summing to 4.3 min.", "BoltzTraP2, band interpolation and Boltzmann transport, 4 runs (12 atoms, 6 bands): from 3 s (68 irreducible k-points) to 8 s (1,241 irreducible k-points) on 4 vCPUs (AMD EPYC), summing to 18 s.", "Together these used 71 vCPU-minutes."]}}